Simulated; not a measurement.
{"formula": "LaNiCuAl", "space_group": "R3m", "property": "plasma frequency and Fermi velocity", "method": {"name": "r²SCAN", "program": "The DFT code and BoltzTraP2 26.3.1", "known_error": "In our tests on 28 metals, its plasma frequencies missed the measured ones by 13% in the median and were mostly too high, most of all in the magnets Fe and FeSn, at 1.7 and 2.6 times the measured."}, "notes": ["BoltzTraP2 interpolated the bands from 299 irreducible k-points. The sums over the Fermi surface are at 300 K, without spin–orbit coupling. The plasma frequency is Drude's, unscreened. All electrons are taken to have one mean free path λ, which isn't calculated. Correlations that make electrons heavier are left out."], "structure": {"cell": {"a": 4.244, "c": 14.762}, "sites": [["La", "3a", 0, 0, 0], ["Ni", "3a", 0, 0, 0.1902], ["Cu", "3a", 0, 0, 0.8037], ["Al", "3a", 0, 0, 0.5073]], "relaxed_in": "r²SCAN", "starting_structure": "a calculated one from the Alexandria database"}, "values": {"plasma_frequency_eV": 4.64, "rms_fermi_velocity_1e5_m_per_s": 5.01, "resistivity_times_mean_free_path_1e-16_ohm_m2": 12.6, "lowest_plasma_frequency_eV": 3.16, "highest_plasma_frequency_eV": 5.22, "resistivity_times_mean_free_path_along_best_axis_1e-16_ohm_m2": 10.3, "resistivity_times_mean_free_path_along_worst_axis_1e-16_ohm_m2": 23.8}, "ground_state": {"method": "r²SCAN", "program": "dft", "energy_above_hull_meV_per_atom": 23, "magnetic_order": "none"}, "notes_on_the_results": {"notes": ["The plasma frequency is 5.22 eV in the ab plane and 3.16 along c, with a root mean square of 4.64. On their own k-mesh, these sums have 0.63 states per eV and atom at the Fermi level.", "The resistivity times λ is 10.3 × 10⁻¹⁶ Ω m² in the ab plane and 23.8 along c, with a harmonic mean of 12.6."]}, "run_times": {"this_property": ["r²SCAN single point with band energies, 3 runs (4 atoms, 675 k-points): from 12 s (bands at 146 k-points) to 24 s (bands at 320 k-points) on 4 vCPUs (AMD EPYC), summing to 53 s.", "BoltzTraP2, band interpolation and Boltzmann transport, 2 runs (4 atoms, 3 bands): 7 s (146 irreducible k-points) and 7 s (299 irreducible k-points) on 4 vCPUs (Intel Xeon).", "Together these used 4.5 vCPU-minutes."]}}